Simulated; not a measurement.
{"formula": "Li2O2", "space_group": "P-62m", "property": "point defect", "of": {"defect": "C on O's site", "site": ["O", "4h", "1/3", "2/3", 0.1917]}, "method": {"name": "DD-RSH-CAM supercell at one k-point, with the atoms held where r²SCAN left them after a search in PBEsol, and corrected for its size", "program": "VASP 6.6.1, with our DFT code for the band gap and the permittivities, and pydefect 0.10.1 for the correction", "known_error": "Four deep acceptors' levels were 0.4 to 1.2 eV deeper than measured."}, "notes": ["Charges from 0 to −2 were calculated, in a supercell of 96 atoms whose images lie 9.5 Å apart. There, at one mean-value k-point, away from Γ, VASP relaxed eleven defect structures with PBEsol, and then, with r²SCAN, the best at each charge that the defect held. A relaxation stops, often at its first step in the second functional, once it is predicted to gain under 4 meV more in the first or 8 meV in the second, and that gain is counted. One that runs out of steps may have up to 50 meV left. The size correction (after Kumagai and Oba) uses a static permittivity of 6.8 to 11.5 by axis. Of two sites it is on the one that is lowest at a charge of −2, by 0.58 eV in PBEsol. Its other charges were started only there, and on another site its levels may differ.", "VASP then ran DD-RSH-CAM on four of the defect's structures and on the perfect cell, with the atoms held. Those are the states that were stable in r²SCAN or might become so, and the hybrid hasn't tested any other charge. The valence-band top is the perfect cell's highest level, moved by r²SCAN's step from its k-point to the true top, and the gap of 7.3 eV is DD-RSH-CAM's by our DFT code. DD-RSH-CAM's share of exact exchange falls from 100% at short range to 36% at long range, which is the inverse of the crystal's electronic permittivity, and is half way between at 0.3 Å.", "Only the nearest neighbours are listed, so longer bonds may be left out.", "In our tests on nine oxides of Zn, Cd or main-group metals, DD-RSH-CAM's gap was always wider than the measured one, by 0.7 eV on average. So this gap may be too wide, and levels may lie nearer one edge or both than is given.", "The remaining notes are on the crystal's structure and ground state.", "The gap in r²SCAN is typically 20 to 30% too narrow, by our tests."], "caution": "Some of these results are doubtful; see the notes after them.", "structure": {"cell": {"a": 5.306, "c": 3.953}, "sites": [["Li", "3f", 0.311, 0, 0], ["Li", "3g", 0.6449, 0, 0.5], ["O", "2e", 0, 0, 0.3097], ["O", "4h", "1/3", "2/3", 0.1917]], "relaxed_in": "r²SCAN", "starting_structure": "a guess, made by putting other elements into another crystal's structure, and relaxing or resizing it with learned potentials"}, "values": {"host_band_gap_eV": 7.3, "stable_charges": [0, -2], "further_charges_may_be_stable": true, "transition_levels": [{"charges": "0/-2", "above_valence_band_eV": 4.96, "below_conduction_band_eV": 2.34}]}, "ground_state": {"method": "r²SCAN", "program": "our DFT code", "energy_above_hull_meV_per_atom": 14, "magnetic_order": "none"}, "notes_on_the_results": {"notes": ["As the Fermi level rises through the gap, the defect's charge goes from 0 to −2. (0/−2) lies 4.96 eV above the valence-band top and 2.34 eV below the conduction-band bottom. It takes more than one electron at once (negative U), and there the charge −1 lies 1.06 eV higher. No positive state was found to be stable in the gap.", "Counting from the valence-band top, the study from r²SCAN's energies, in HSE06's gap of 4.2 eV, has (0/−1) unsettled at 1.31 eV; (−1/−2) at 2.26 eV. That puts (−1/−2) 1.97 eV below HSE06's conduction-band bottom. That study's energy at a charge of −1 isn't plain r²SCAN's, whose self-interaction tends to spread a carrier. The trapped hole's energy is taken from its orbital, as calculated in the same structure without that carrier.", "At a charge of −2, it has 2 O at 1.29 to 1.34 Å, where O had 1 O at 1.52 Å, and lies 0.3 Å off the site, and one O atom has moved 1.6 Å towards the defect's site. At a charge of 0, it has 2 O at 1.31 Å, where O had 1 O at 1.52 Å, and lies 0.5 Å off the site, and one O atom has moved 1.6 Å towards the defect's site.", "At a charge of 0, DD-RSH-CAM leaves a force of 2.8 eV/Å, net of any in the perfect cell, on an atom, so that state might gain up to some tenths of an eV by relaxing. With self-interaction taken out, the study in r²SCAN traps a hole 2.26 eV from the valence-band top, at a charge of −1. Methods can differ by half an eV or more on such a carrier, even on one structure.", "No run was made at a positive charge, since the search stops where PBEsol shows no level of the defect's own for more holes, so such a state isn't ruled out.", "The remaining notes are on the crystal's structure and ground state.", "The crystal lies 14 meV per atom above another structure of this formula, one from the Materials Project in space group P6_3/mmc."]}, "run_times": {"this_property": ["Our DFT code, r²SCAN DFPT permittivity and Born charges with their ground state (12 atoms, 150 k-points, further k-points of its own for the field's response): 17 s on 4 vCPUs (AMD EPYC).", "Our DFT code, RPA@r²SCAN dielectric matrix at one q-point with its ground state (12 atoms, 2×2×2 k-mesh, 865 empty bands, 150 eV screening cutoff): 11 s on 4 vCPUs (AMD EPYC).", "Our DFT code, DD-RSH-CAM single point (12 atoms, 150 k-points): 19 s on 16 vCPUs (AMD EPYC).", "Our DFT code, r²SCAN single point (12 atoms, 150 k-points): 6 s on 4 vCPUs (AMD EPYC).", "Our DFT code, HSE06 single point (12 atoms, 150 k-points): 11 s on 16 vCPUs (AMD EPYC).", "Our DFT code, r²SCAN single point with band energies (12 atoms, 288 k-points, bands at 4 k-points): 7 s on 4 vCPUs (AMD EPYC).", "Our DFT code, r²SCAN DFPT Γ-point phonons, permittivity and Born charges with their ground state (12 atoms, 150 k-points, further k-points of its own for the field's response): 25 s on 16 vCPUs (AMD EPYC).", "pydefect, finite-size charge corrections, 25 runs: 2 to 6 s each on 4 vCPUs, summing to 59 s.", "Its runs, timed or not, include those on the perfect crystal, and the semilocal search for the defect's structures."]}}